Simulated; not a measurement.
{"formula": "Nb4InC2N", "space_group": "P-6m2", "property": "plasma frequency and Fermi velocity", "method": {"name": "r²SCAN", "program": "The DFT code and BoltzTraP2 26.3.1", "known_error": "In our tests on 28 metals, its plasma frequencies missed the measured ones by 13% in the median and were mostly too high, most of all in the magnets Fe and FeSn, at 1.7 and 2.6 times the measured."}, "notes": ["BoltzTraP2 interpolated the bands from 192 irreducible k-points. The sums over the Fermi surface are at 300 K, without spin–orbit coupling. The plasma frequency is Drude's, unscreened. All electrons are taken to have one mean free path λ, which isn't calculated. Correlations that make electrons heavier are left out."], "structure": {"cell": {"a": 3.161, "c": 12.515}, "sites": [["Nb", "2g", 0, 0, 0.386], ["Nb", "2h", "1/3", "2/3", 0.1969], ["In", "1a", 0, 0, 0], ["C", "2i", "2/3", "1/3", 0.2879], ["N", "1d", "1/3", "2/3", 0.5]], "relaxed_in": "r²SCAN", "starting_structure": "a calculated one from the Open Quantum Materials Database"}, "values": {"plasma_frequency_eV": 4.4, "rms_fermi_velocity_1e5_m_per_s": 5.18, "resistivity_times_mean_free_path_1e-16_ohm_m2": 13.8, "lowest_plasma_frequency_eV": 2.68, "highest_plasma_frequency_eV": 5.05, "resistivity_times_mean_free_path_along_best_axis_1e-16_ohm_m2": 10.8, "resistivity_times_mean_free_path_along_worst_axis_1e-16_ohm_m2": 31.2}, "ground_state": {"method": "r²SCAN", "program": "dft", "energy_above_hull_meV_per_atom": 40, "magnetic_order": "none"}, "notes_on_the_results": {"notes": ["The plasma frequency is 5.05 eV in the ab plane and 2.68 along c, with a root mean square of 4.40. On their own k-mesh, these sums have 0.37 states per eV and atom at the Fermi level.", "The resistivity times λ is 10.8 × 10⁻¹⁶ Ω m² in the ab plane and 31.2 along c, with a harmonic mean of 13.8."]}, "run_times": {"this_property": ["r²SCAN single point with band energies, 2 runs (8 atoms, 588 k-points): 15 s (bands at 81 k-points) and 59 s (bands at 192 k-points) on 4 vCPUs.", "r²SCAN single point with band energies (8 atoms, 588 k-points, bands at 320 k-points): 12 s on 16 vCPUs (AMD EPYC).", "BoltzTraP2, band interpolation and Boltzmann transport, 2 runs (8 atoms, 4 bands): 6 s (81 irreducible k-points) and 7 s (192 irreducible k-points) on 4 vCPUs (AMD EPYC).", "Together these used 9.0 vCPU-minutes."]}}